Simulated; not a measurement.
{"material": "amorphous SiO₂/largely crystalline HfO₂ with an oxide layer of 75% La and 25% Hg", "family": "dipole layers between amorphous silica and largely crystalline hafnia", "design": {"dopant": "La", "codopant": "Hg", "share": 25}, "added_cations_1e14_per_cm2": {"Hg": 1.81, "La": 5.44}, "method": "Learned potentials made this structure. NEP89 quenched the two films, and PET-MAD relaxed them, and then, with every mass set to 25 u, melted the middle of the stack at 5000 K, held it at 3200 K for 4.5 ps, cooled it to 1400 K in 9 ps and then to 100 K, and relaxed it. r²SCAN at 500 eV (PAW, Γ point, dipole correction) then relaxed it for up to 12 steps, towards 0.12 eV/Å. Atoms tagged 0 stayed where the potentials put them, and those tagged 2 moved as one body. The undoped stacks' and crystalline oxides' values were calculated beforehand in the DFT code, with the same PAW files. A threshold shift is the vacuum step of a blank, which is the same stack with a layer of HfO₂, less this stack's.", "check_against_measurements": "This method missed its check: for six elements, differences between mean shifts were 0.32 V off, where 0.25 was allowed and predicting no change gives 0.44. That supports a large change's direction, and not its size. The other quantities are unchecked. No measured shift was compared for Hg.", "limits": "There is no silicon channel, gate metal or fixed charge, and the layer was put at the interface by hand. The potentials have no explicit long-range electrostatics. PET-MAD's energies favour large dipoles more than r²SCAN's do, so it probably exaggerates differences between layers. The slab's free faces can set its gap. The melt's height is fixed by an assumed volume for each oxide, which the added thickness mostly repeats.", "note": "This is one small glass. Its step scatters from glass to glass by 0.6 to 1.2 V, depending on the layer, so only the mean of many is a prediction. A state's shares are as the DFT code divides it among the atoms, and another division would give other shares.", "zero_of_the_shifts": "The blank only adds HfO₂ to HfO₂, which should shift nothing, yet its vacuum step lies 0.26 ± 0.05 V from that of the stack with no layer, for an unknown cause. So the zero of these shifts is unsure by about that much, and those from the blank were mostly more negative than the measured ones.", "threshold_shift_of_all_cells_V": {"mean": -0.756, "standard_error": 0.068, "cells": 102, "mean_from_the_stack_with_no_layer": -0.483}, "r2SCAN": {"vacuum_step_hafnia_less_silica_eV": -1.27, "slab_gap_eV": 3.704, "highest_filled_state_shares": {"O": 0.9, "Si": 0.0, "Hf": 0.03, "La": 0.06, "Hg": 0.01}, "lowest_empty_state_shares": {"O": 0.53, "Si": 0.03, "Hf": 0.05, "La": 0.05, "Hg": 0.34}, "threshold_shift_V": -0.338, "largest_force_left_eV_per_angstrom": 0.481, "dopants": {"Hg": {"effective_coordination_number": 2.24, "oxygen_bond_angstrom": 2.034, "share_of_its_oxygens_on_Si": 0.6, "share_of_its_oxygens_on_Hf": 0.4}, "La": {"effective_coordination_number": 5.51, "oxygen_bond_angstrom": 2.405, "share_of_its_oxygens_on_Si": 0.31, "share_of_its_oxygens_on_Hf": 0.78}}, "Si_O_Si_bridges": 43, "oxygens_on_one_Si": 10, "O_O_bonds": 0}, "structure_from_the_learned_potentials": {"cell_angstrom": [10.5, 10.5, 29.0], "elements": "O O O Si O Si O Si O O O Si Si O Si O Si O O Si O O O Si Si O O O Si Si O Si O Si O Si O Si O Si O O Si O Si O O O O Si O O O O O O O O O O Si O Si O Si O O O O O Si O Hf Hf O Hf O O O O O O Hf O Hf Hf O Hf O Hf O O O O O Hf Hf Hf O O Hf O Hf O O O O Hf Hf O O O Hf O O O Hf O O Hf O O O Hf O O O O O O Hf O Hf O O O Hf O O Hf O O Hf O O O O O La O La O O O La La O La La O Hg Hg O", "tags": "1110100110100011111010010000001110010101011001001011010100111100100011102221121221221211112211121112121211212121221211222122212121112122121212211111111111111111111", "positions_angstrom": [[2.846, 5.584, 9.707], [3.132, 1.714, 11.468], [4.68, 0.427, 9.666], [3.048, 6.274, 8.27], [5.662, 5.402, 9.29], [3.704, 4.766, 5.805], [3.866, 1.414, 7.316], [3.531, 0.246, 10.79], [10.428, 8.256, 12.703], [5.513, 8.206, 5.19], [6.856, 5.707, 11.574], [8.765, 9.824, 6.123], [5.03, 0.634, 8.132], [2.208, 0.648, 5.366], [8.936, 8.93, 12.779], [4.043, 9.776, 11.931], [5.594, 6.972, 8.808], [8.356, 8.847, 14.265], [8.307, 1.335, 9.677], [8.962, 6.721, 6.314], [5.583, 7.6, 12.723], [8.94, 5.704, 7.594], [10.147, 10.12, 5.279], [2.27, 5.079, 11.1], [7.987, 1.631, 8.11], [7.657, 6.452, 5.344], [0.04, 3.918, 8.751], [5.44, 9.821, 7.241], [5.764, 9.775, 5.634], [8.961, 4.293, 8.39], [8.427, 5.308, 17.432], [1.364, 1.092, 14.524], [1.21, 1.667, 8.857], [3.611, 1.467, 5.715], [2.461, 5.691, 5.202], [6.645, 7.35, 11.536], [8.666, 0.412, 7.313], [0.955, 7.057, 12.96], [1.766, 6.825, 7.449], [1.136, 0.012, 8.883], [6.324, 6.992, 7.388], [8.094, 4.388, 9.736], [3.252, 2.778, 12.708], [6.371, 1.542, 8.182], [6.106, 6.777, 5.782], [10.245, 2.002, 10.998], [8.414, 3.063, 7.46], [5.112, 5.533, 5.379], [2.324, 10.086, 9.889], [1.471, 6.856, 5.84], [6.202, 7.816, 10.034], [10.275, 10.125, 9.691], [4.819, 0.511, 5.038], [3.274, 4.382, 12.203], [8.879, 8.308, 6.719], [5.972, 3.284, 10.952], [3.632, 4.993, 7.426], [3.628, 3.132, 5.393], [10.391, 1.138, 13.969], [1.464, 6.385, 11.586], [9.402, 0.621, 10.627], [8.071, 8.002, 11.769], [1.202, 9.896, 5.785], [1.726, 8.403, 5.305], [6.605, 4.633, 10.359], [1.096, 9.805, 7.389], [4.09, 7.516, 8.469], [7.354, 10.024, 5.306], [1.97, 2.582, 13.797], [1.322, 3.794, 10.883], [0.596, 2.821, 9.827], [10.402, 6.494, 5.572], [4.196, 9.466, 23.528], [9.452, 9.462, 23.54], [5.342, 0.713, 23.962], [5.798, 8.117, 18.922], [9.369, 7.636, 18.56], [0.416, 2.461, 22.143], [4.403, 1.98, 18.545], [5.668, 5.965, 22.142], [5.338, 4.216, 23.957], [0.77, 5.825, 18.613], [4.192, 5.963, 23.527], [8.198, 2.462, 21.957], [8.201, 2.482, 19.748], [1.534, 0.713, 22.425], [7.158, 4.103, 20.319], [3.046, 9.356, 19.869], [3.996, 6.251, 15.212], [0.394, 4.084, 17.572], [0.419, 9.463, 22.144], [8.194, 5.965, 21.956], [7.365, 2.311, 17.841], [5.52, 4.045, 16.394], [1.835, 4.23, 20.414], [1.528, 7.712, 22.421], [4.443, 5.582, 17.102], [2.995, 2.663, 19.738], [4.806, 9.89, 19.173], [2.902, 0.718, 23.9], [7.65, 3.874, 16.3], [0.096, 7.708, 23.955], [2.55, 5.993, 19.703], [5.338, 7.714, 23.958], [4.508, 2.58, 13.691], [7.042, 0.801, 20.161], [8.156, 0.714, 23.918], [5.978, 0.766, 18.062], [4.193, 2.463, 23.529], [2.065, 4.462, 16.273], [2.941, 5.96, 21.938], [2.089, 0.754, 20.128], [1.53, 4.211, 22.422], [2.947, 9.474, 21.94], [5.192, 0.575, 16.279], [5.674, 9.466, 22.148], [1.937, 6.258, 15.422], [7.071, 7.694, 20.303], [2.899, 4.215, 23.896], [9.45, 2.459, 23.539], [0.413, 5.96, 22.139], [1.522, 7.853, 20.178], [8.153, 7.714, 23.913], [6.784, 4.214, 22.439], [0.095, 4.21, 23.957], [7.692, 5.508, 14.967], [2.946, 2.461, 21.939], [10.198, 9.67, 17.48], [2.899, 7.715, 23.89], [9.713, 3.668, 19.155], [0.859, 0.663, 18.045], [2.728, 6.891, 17.428], [9.448, 5.96, 23.538], [2.215, 7.633, 13.828], [8.152, 4.213, 23.913], [8.202, 9.471, 21.957], [0.772, 7.91, 17.924], [0.1, 0.71, 23.96], [2.115, 9.545, 18.123], [6.788, 0.715, 22.442], [4.058, 7.491, 19.787], [5.672, 2.464, 22.149], [6.783, 7.714, 22.44], [5.92, 6.835, 17.416], [9.756, 3.493, 16.047], [1.636, 2.638, 18.276], [3.79, 4.662, 18.825], [0.548, 5.745, 13.892], [8.761, 9.592, 19.639], [7.785, 2.782, 14.487], [8.345, 7.503, 16.173], [0.302, 7.206, 16.146], [8.911, 10.391, 11.972], [1.403, 1.314, 16.156], [9.937, 3.324, 13.692], [3.794, 2.29, 15.971], [7.041, 9.423, 17.936], [4.154, 9.05, 13.964], [8.826, 5.757, 19.714], [9.823, 1.083, 19.32], [5.818, 5.739, 14.025], [6.704, 2.882, 12.796], [2.578, 0.096, 14.282]]}, "structure_after_r2SCAN": {"cell_angstrom": [10.5, 10.5, 29.0], "elements": "O O O Si O Si O Si O O O Si Si O Si O Si O O Si O O O Si Si O O O Si Si O Si O Si O Si O Si O Si O O Si O Si O O O O Si O O O O O O O O O O Si O Si O Si O O O O O Si O Hf Hf O Hf O O O O O O Hf O Hf Hf O Hf O Hf O O O O O Hf Hf Hf O O Hf O Hf O O O O Hf Hf O O O Hf O O O Hf O O Hf O O O Hf O O O O O O Hf O Hf O O O Hf O O Hf O O Hf O O O O O La O La O O O La La O La La O Hg Hg O", "tags": "1110100110100011111010010000001110010101011001001011010100111100100011102221121221221211112211121112121211212121221211222122212121112122121212211111111111111111111", "positions_angstrom": [[2.853, 5.69, 9.742], [3.242, 1.754, 11.479], [4.696, 0.428, 9.662], [3.048, 6.274, 8.27], [5.672, 5.479, 9.37], [3.704, 4.766, 5.805], [3.866, 1.414, 7.316], [3.538, 0.284, 10.775], [10.521, 8.271, 12.731], [5.513, 8.206, 5.19], [7.109, 5.935, 11.456], [8.765, 9.824, 6.123], [5.03, 0.634, 8.132], [2.208, 0.648, 5.366], [9.078, 9.05, 12.757], [4.001, 9.775, 11.89], [5.598, 7.014, 8.8], [8.446, 8.999, 14.221], [8.318, 1.355, 9.684], [8.962, 6.721, 6.314], [5.702, 7.755, 12.578], [8.94, 5.704, 7.594], [10.147, 10.12, 5.279], [2.345, 5.063, 11.11], [7.987, 1.631, 8.11], [7.657, 6.452, 5.344], [0.04, 3.918, 8.751], [5.44, 9.821, 7.241], [5.764, 9.775, 5.634], [8.961, 4.293, 8.39], [8.782, 5.92, 17.607], [1.659, 1.354, 14.762], [1.23, 1.681, 8.78], [3.611, 1.467, 5.715], [2.461, 5.691, 5.202], [6.789, 7.542, 11.375], [8.666, 0.412, 7.313], [1.122, 7.131, 13.011], [1.766, 6.825, 7.449], [1.138, 0.036, 8.864], [6.324, 6.992, 7.388], [8.094, 4.368, 9.723], [3.486, 2.826, 12.694], [6.371, 1.542, 8.182], [6.106, 6.777, 5.782], [10.314, 2.055, 10.95], [8.414, 3.063, 7.46], [5.112, 5.533, 5.379], [2.322, 10.142, 9.882], [1.471, 6.856, 5.84], [6.265, 7.97, 9.91], [10.282, 10.163, 9.677], [4.819, 0.511, 5.038], [3.404, 4.411, 12.172], [8.879, 8.308, 6.719], [6.077, 3.489, 11.195], [3.632, 4.993, 7.426], [3.628, 3.132, 5.393], [10.631, 1.448, 14.349], [1.379, 6.223, 11.696], [9.459, 0.696, 10.62], [8.178, 8.257, 11.658], [1.202, 9.896, 5.785], [1.726, 8.403, 5.305], [6.677, 4.75, 10.417], [1.096, 9.805, 7.389], [4.09, 7.516, 8.469], [7.354, 10.024, 5.306], [2.259, 2.699, 13.844], [1.487, 3.747, 10.798], [0.662, 2.833, 9.779], [10.402, 6.494, 5.572], [4.815, 10.075, 23.612], [10.072, 10.07, 23.624], [5.962, 1.322, 24.046], [6.353, 8.665, 19.006], [9.946, 8.207, 18.627], [1.035, 3.07, 22.228], [4.975, 2.564, 18.62], [6.287, 6.574, 22.227], [5.958, 4.825, 24.042], [1.295, 6.365, 18.648], [4.811, 6.572, 23.612], [8.818, 3.07, 22.041], [8.768, 3.058, 19.846], [2.153, 1.322, 22.51], [7.763, 4.695, 20.419], [3.631, 9.939, 19.959], [4.408, 7.055, 15.302], [0.981, 4.617, 17.647], [1.038, 10.072, 22.229], [8.813, 6.574, 22.041], [7.895, 2.876, 17.954], [5.957, 4.611, 16.409], [2.415, 4.842, 20.489], [2.147, 8.321, 22.506], [4.92, 6.183, 17.084], [3.61, 3.304, 19.824], [5.391, 10.455, 19.265], [3.521, 1.327, 23.985], [8.098, 4.423, 16.486], [0.715, 8.317, 24.04], [3.13, 6.588, 19.742], [5.957, 8.323, 24.043], [4.766, 2.6, 13.642], [7.612, 1.392, 20.264], [8.776, 1.323, 24.003], [6.511, 1.327, 18.141], [4.812, 3.072, 23.614], [2.689, 5.025, 16.34], [3.56, 6.569, 22.023], [2.696, 1.36, 20.221], [2.149, 4.82, 22.507], [3.566, 10.083, 22.024], [5.725, 1.18, 16.375], [6.293, 10.075, 22.233], [2.381, 6.788, 15.464], [7.653, 8.283, 20.378], [3.518, 4.824, 23.98], [10.069, 3.068, 23.624], [1.032, 6.569, 22.224], [2.095, 8.44, 20.248], [8.772, 8.323, 23.998], [7.403, 4.823, 22.523], [0.714, 4.819, 24.042], [8.182, 6.06, 15.177], [3.565, 3.07, 22.024], [10.781, 10.281, 17.659], [3.518, 8.324, 23.975], [10.27, 4.218, 19.176], [1.448, 1.256, 18.253], [3.233, 7.447, 17.609], [10.067, 6.568, 23.623], [2.478, 7.789, 13.621], [8.771, 4.822, 23.997], [8.821, 10.08, 22.042], [1.353, 8.511, 18.004], [0.719, 1.319, 24.044], [2.712, 10.136, 18.215], [7.407, 1.324, 22.527], [4.629, 8.084, 19.903], [6.292, 3.072, 22.234], [7.402, 8.323, 22.524], [6.381, 7.44, 17.453], [10.2, 4.06, 16.206], [2.248, 3.221, 18.363], [4.372, 5.256, 18.88], [0.846, 6.003, 14.186], [9.302, 10.172, 19.709], [8.117, 3.308, 14.664], [8.845, 8.056, 16.389], [0.866, 7.88, 16.2], [9.116, 10.54, 12.047], [1.896, 1.854, 16.312], [10.285, 3.618, 13.888], [4.269, 2.823, 16.025], [7.601, 9.97, 18.004], [4.358, 9.317, 13.959], [9.451, 6.328, 19.814], [10.411, 1.671, 19.52], [6.734, 6.712, 14.043], [6.952, 3.289, 13.028], [2.663, 0.143, 14.549]]}, "run_times": ["melt and quench of 2 cells with the learned potential PET-MAD, 64 runs (163 atoms): 2,840 to 6,545 s each on 4 vCPUs (AMD EPYC, Intel Xeon).", "r²SCAN relaxation, 112 runs (163 atoms): 130 to 1,193 s each on 16 vCPUs (AMD EPYC, Intel Xeon).", "HSE06 single point, 4 runs (163 atoms): 837 to 1,008 s each on 16 vCPUs (Intel Xeon)."]}